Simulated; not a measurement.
{"formula": "YCoGe2", "space_group": "Cmcm", "property": "orbital make-up of the electronic states", "method": {"name": "r²SCAN, with Löwdin's projections of the states", "program": "our DFT code", "known_error": "In our tests on 61 crystals, our DFT code and VASP agreed within 0.05 eV on a centre and 1 point on a share nine times in ten, but another choice of orbitals often changes a share by 10 to 60% of itself, and typically moves a centre by 0.1 eV, or by 0.3 for an early metal's d and 0.7 for a metal's p."}, "notes": ["Our DFT code projects the states on free atoms' orbitals, made orthogonal by Löwdin's method, and our own script averages over energy, so counts and shares are approximate.", "A shell's centre is the mean energy of the middle 80% of its filled states, over all its element's atoms, and its marks are the means around their 10% and 90% points. Its count includes its share of the bonds, so a formally empty shell has one too.", "Energies are from the Fermi level, and states are counted down to −12 eV, or −17 for Y 4d, Ge 4s and Ge 4p. A shell may have gaps between its marks, so its centre is a mean and needn't be a level. Weight in a distant band can pull a mark far out, and the centre too.", "Densities of states are of both spins, and are converged to about 5%, except beside narrow peaks and in dips. Those at the Fermi level are averaged over about 0.1 eV, so beside a steep edge they take in its tail.", "The rest of the states lies in shells that aren't named, such as most elements' outer s, or in no orbital, as between the atoms. Most metals' empty p shells aren't projected on, so their neighbours' counts and shares take in part of that weight.", "The d shell of Y is wide enough to take in part of the neighbours' states, so its weight in the filled states and at the Fermi level can be too high.", "The remaining notes are on the crystal's structure and ground state.", "r²SCAN puts the magnetic metals Cr, Fe and Co too low in energy beside many of their compounds, so one that has been made can seem unstable, most of all where that element is among its competing phases."], "structure": {"cell": {"a": 4.137, "b": 16.464, "c": 4.114}, "sites": [["Y", "4c", 0, 0.1101, 0.25], ["Co", "4c", 0, 0.3188, 0.25], ["Ge", "4c", 0, 0.4548, 0.25], ["Ge", "4c", 0, 0.7497, 0.25]], "relaxed_in": "r²SCAN", "starting_structure": "a calculated one from the Materials Project"}, "values": {"filled_shells": {"Y 4d": {"electrons_per_atom": 2.1, "centre_eV": -2.78, "lower_mark_eV": -8.6, "upper_mark_eV": -0.4}, "Co 3d": {"electrons_per_atom": 8.0, "centre_eV": -1.62, "lower_mark_eV": -3.5, "upper_mark_eV": -0.6}, "Ge 4s": {"electrons_per_atom": 1.4, "centre_eV": -9.17, "lower_mark_eV": -11.3, "upper_mark_eV": -4.8}, "Ge 4p": {"electrons_per_atom": 2.9, "centre_eV": -3.5, "lower_mark_eV": -7.3, "upper_mark_eV": -1.1}}, "states_at_the_fermi_level_per_eV_per_atom": 0.43, "mean_states_per_eV_per_atom_in_ranges_from_the_fermi_level": {"−1.5 to 0 eV": 1.07, "−0.3 to 0 eV": 0.5, "0 to 0.3 eV": 0.42, "0 to 1.5 eV": 0.35}, "shares_at_the_fermi_level_percent": {"Co 3d": 42, "Y 4d": 26, "Ge 4p": 23, "Ge 4s": 4, "the rest": 5}, "states_at_the_fermi_level_per_eV_per_atom_of_its_element": {"Y 4d": 0.45, "Co 3d": 0.72, "Ge 4s": 0.03, "Ge 4p": 0.2}}, "ground_state": {"method": "r²SCAN", "program": "our DFT code", "energy_above_hull_meV_per_atom": 7, "magnetic_order": "none"}, "notes_on_the_results": {"notes": ["Within 1.5 eV of the Fermi level the density of states, per eV and atom and averaged over about 0.1 eV, is highest (1.88) at −1.25 eV. It stays above half of that from −1.68 to −0.58 eV. Within 1.5 eV of the Fermi level it is lowest (0.25) at +1.45 eV."]}, "run_times": {"this_property": ["Our DFT code, r²SCAN single point with density of states (8 atoms, 9×9×9 k-mesh, 16×16×16 k-mesh for the density of states): 31 s on 16 vCPUs (AMD EPYC)."]}}